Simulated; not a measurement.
{"formula": "MgCl2·H2O", "space_group": "Pnma", "property": "surface energy and band edges", "of": {"face": "(0 0 1)", "termination": "H, with O at 0.95 Å beneath it as cut"}, "method": {"name": "r²SCAN+rVV10 on a slab, with HSE06 for the band edges that are marked so", "program": "dft", "known_error": "In our tests on ten faces, ionisation energies were on average 0.4 eV off in HSE06 and 0.8 in r²SCAN, and up to 1.1 and 1.7 too low (MgO), and seven faces' affinities 0.3 and 0.4 eV off on average, and up to 0.9 and 1.2; the surface energy is untested."}, "notes": ["The band edges are the crystal's own, and leave out the face's states in the gap.", "Layers, chains or molecules can stay where the learned potential left them, with forces under the limit, so the outer atoms' moves are unsure.", "The cut breaks only long contacts, 6.3 H–Cl (2.22 Å) per nm², for the two new faces together.", "The slab is bare and stoichiometric. A learned potential (PET-OMat) chose its cut and starting positions, from which r²SCAN+rVV10 relaxed it, with its middle held. A reconstruction may have been missed.", "The remaining notes are on the crystal's structure and ground state.", "The gap in r²SCAN+rVV10 is typically 20 to 30% too narrow, by our tests."], "caution": "Some of these results are doubtful; see the notes after them.", "structure": {"cell": {"a": 8.827, "b": 3.61, "c": 11.238}, "sites": [["Mg", "4c", 0.1839, 0.25, 0.0216], ["O", "4c", 0.3357, 0.25, 0.1531], ["H", "4c", 0.3106, 0.25, 0.2373], ["H", "4c", 0.4452, 0.25, 0.1447], ["Cl", "4c", 0.1873, 0.25, 0.4098], ["Cl", "4c", 0.4672, 0.25, 0.627]], "relaxed_in": "r²SCAN+rVV10", "starting_structure": "a measured one from the Crystallography Open Database", "slab": {"atoms": 48, "thickness_A": 22.5, "surface_cell": {"a": 3.61, "b": 8.83, "gamma": 90.0}}}, "values": {"surface_energy_J_per_m2": 0.23, "ionisation_energy_eV": 7.03, "electron_affinity_eV": 0.72, "ionisation_energy_hse06_eV": 7.6, "electron_affinity_hse06_eV": 0.52, "gap_at_face_eV": 6.07, "empty_surface_states_below_conduction_bottom_eV": 0.24, "tensile_surface_stress_averaged_over_directions_N_per_m": 0.0, "outer_atoms_move_out_from_slab_middle_A": {"H": -0.1}}, "ground_state": {"method": "r²SCAN+rVV10", "program": "dft", "energy_above_hull_meV_per_atom": 0, "magnetic_order": "none"}, "notes_on_the_results": {"notes": ["The lowest of the face's empty states lies only 0.96 eV under the vacuum level, and so may reach well outside the face.", "The gap is wider than any in our tests, so the band edges may be off by more than in those."]}, "run_times": {"this_property": ["The learned potential PET-OMat, first guess at the structure, which DFT may not use (24 atoms): 19 s on 4 vCPUs (Intel Xeon).", "The learned potential PET-OMat, screening and relaxations of candidate slabs, 3 runs (at most 128 atoms): from 3.1 min (1 face) to 12 min (13 faces) on 16 vCPUs (AMD EPYC), summing to 18 min.", "r²SCAN+rVV10 relaxation in a fixed cell, 6 runs (cell with vacuum): from 10 s (24 atoms, 10 k-points, 5 steps) to 43 s (120 atoms, 5 k-points, 6 steps) on 16 vCPUs (AMD EPYC), summing to 2.6 min.", "r²SCAN+rVV10 single point, 5 runs (24 atoms): from 12 s (36 k-points) to 24 s (18 k-points, cell with vacuum) on 4 vCPUs (AMD EPYC), summing to 82 s.", "r²SCAN+rVV10 single point, 7 runs (cell with vacuum): from 12 s (48 atoms, 8 k-points) to 30 s (120 atoms, 6 k-points) on 16 vCPUs (AMD EPYC), summing to 2.2 min.", "r²SCAN+rVV10 single point with band energies, 3 runs (cell with vacuum): from 37 s (72 atoms, 12 k-points, bands at 21 k-points) to 67 s (120 atoms, 6 k-points, bands at 15 k-points) on 16 vCPUs (AMD EPYC), summing to 2.4 min.", "r²SCAN+rVV10 single point with band energies, 2 runs (24 atoms, bands at 1 k-point): 11 s (20 k-points) and 12 s (24 k-points) on 4 vCPUs (AMD EPYC).", "HSE06 single point with band energies (24 atoms, 20 k-points, bands at 1 k-point): 14 s on 16 vCPUs (AMD EPYC).", "HSE06 single point, 3 runs (cell with vacuum): from 25 s (24 atoms, 8 k-points) to 2.1 min (72 atoms, 4 k-points) on 16 vCPUs (AMD EPYC), summing to 3.5 min.", "Together these used 7.9 vCPU-hours.", "These runs were for 3 cuts of its faces together."]}}